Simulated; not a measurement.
{"formula": "Ra2CaPtO6", "space_group": "Fm-3m", "property": "magnetic ground state among collinear orders", "method": {"name": "r²SCAN", "program": "dft", "known_error": "On oxides and halides that come out as metals without a U in our tests, it told rightly whether a magnet has a net moment or is an antiferromagnet in 25 of 44, and gave moments to 32 of 38 that have no magnetic order."}, "notes": ["The moments are spins alone, and a site's is that within a sphere whose radius is about 0.4 of its atom's shortest bond.", "The values with spin–orbit coupling rest on a further run, with no atom moved and the spins started along c. All the others leave it out.", "Nearly all the compounds of Ra from which the hull is built are copies of like elements' compounds, so a missing competing phase is likelier than usual.", "Without a U, r²SCAN can turn an insulating oxide or halide with moments into a metal.", "The magnetic orders were compared without spin–orbit coupling, which is strong on Pt, and can change which is lowest.", "r²SCAN can give a metal moments that are too large, or that the real one lacks, and can choose the wrong order."], "caution": "Some of these results are doubtful; see the notes after them.", "values": {"magnetic_order": "ferromagnetic", "kind_of_order_is_decided_in_this_method": true, "net_moment_μB_per_formula_unit": 2.0, "magnetisation_T": 0.15, "site_moments_μB": {"Pt": 0.6, "O": 0.18}, "spin_polarisation_at_fermi_level_percent": -100, "whole_band_gap_of_the_insulating_spin_eV": 3.31, "with_spin_orbit": {"sizes_of_spin_moments_μB": {"Pt": 0.54, "O": 0.16}, "net_spin_moment_μB_per_formula_unit": 1.82}, "without_it_on_the_same_k_points": {"sizes_of_spin_moments_μB": {"Pt": 0.6, "O": 0.18}, "net_spin_moment_μB_per_formula_unit": 2.0}, "list_of_orders": [{"order": "parallel spins", "energy_meV_per_magnetic_atom": 0}, {"order": "spins opposed in 1/4 of the Pt–Pt pairs at 5.99 Å", "energy_meV_per_magnetic_atom": 19.1}, {"order": "spins opposed in half of the Pt–Pt pairs at 5.99 Å", "energy_meV_per_magnetic_atom": 51}, {"order": "spins opposed in 2/3 of the Pt–Pt pairs at 5.99 Å", "energy_meV_per_magnetic_atom": 87}]}, "structure": {"cell": {"a": 8.469}, "sites": [["Ra", "8c", 0.25, 0.25, 0.25], ["Ca", "4a", 0, 0, 0], ["Pt", "4b", 0.5, 0.5, 0.5], ["O", "24e", 0.2692, 0, 0]], "relaxed_in": "r²SCAN", "starting_structure": "a guess, made by putting other elements into another crystal's structure, with its cell estimated from like compounds, by learned potentials and a fit to DFT's volumes"}, "ground_state": {"method": "r²SCAN", "program": "dft", "energy_above_hull_meV_per_atom": 0}, "notes_on_the_results": {"notes": ["By their coarse meshes of k-points, the list's energies can be several meV off.", "The polarisation is averaged over about 0.1 eV, and is negative since it favours the minority spin.", "This is the lowest state found from nine collinear starts. The list's distances and energies, per Pt, are from rougher runs with fewer k-points, on the structure relaxed from parallel spins. With the two compared states relaxed and with the full k-points, the best other state of short period (spins opposed in half of the pairs at 5.99 Å) lies 55 meV per Pt higher. An order that turns over less often, as with two layers up and two down, or unevenly, as with one spin in four, lies closer to parallel spins, at +24 meV per Pt with the full k-points, but isn't counted as the best other state. The list leaves out the state without moments, which lies at +224.", "It is a half-metal, with its gap in the majority spin.", "By the formula's charges, its Pt has four 5d electrons, and in an octahedron spin–orbit coupling usually leaves such an ion with no moment (J = 0). So the real crystal may well have no moments on Pt, and no order of them. In our tests K₂OsBr₆ and Ba₂YIrO₆ kept their moments even with the coupling, though both are really non-magnetic (Warzanowski et al., doi:10.1103/PhysRevB.108.125120, 2023; and Hammerath et al., arXiv:1707.06027, 2017)."]}}